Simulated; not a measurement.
{"formula": "Zr2AuGa2", "space_group": "P4/mbm", "property": "Mössbauer parameters", "of": {"nucleus": "197Au"}, "method": {"name": "r²SCAN", "program": "dft", "known_error": "Those of linear gold(I) were 11 to 38% too small, and those of square-planar gold(III) up to 1.9 mm/s off, most of all where the measured one is near zero."}, "notes": ["Spin–orbit coupling is left out, which can move the gradients at and beside Au. In our tests it moved some heavy elements' by next to nothing, and Bi's in Bi₂Se₃ by over half.", "The line was fitted to shifts from −1.47 to +2.45 mm/s, so one outside that range may be further off."], "values": {"sites": {"Au": {"isomer_shift_mm_per_s": null, "quadrupole_splitting_mm_per_s": -0.67, "Vzz_1e21_V_per_m2": -6.3, "asymmetry": 0, "Vzz_axis": "along c"}}}, "structure": {"cell": {"a": 6.617, "c": 4.2}, "sites": [["Zr", "4g", 0.1672, 0.6672, 0], ["Au", "2b", 0, 0, 0.5], ["Ga", "4h", 0.3665, 0.8665, 0.5]], "relaxed_in": "r²SCAN", "starting_structure": "a calculated one from the Alexandria database"}, "ground_state": {"method": "r²SCAN", "program": "dft", "energy_above_hull_meV_per_atom": 5, "magnetic_order": "none"}, "notes_on_the_results": {"notes": ["The parameters are for atoms at rest. Velocities are for the γ ray of 77.3 keV. The splitting has the sign of eQVzz, for the ground level's tabulated quadrupole moment Q of +547 mb (Stone, IAEA, INDC(NDS)-0833, 2021).", "At Au the isomer shift comes out as +2.52 mm/s.", "By Löwdin's projections in the DFT code, Au's d orbitals hold 9.48 electrons, and dxy + dx²−y² − (dxz + dyz)/2 − dz² is −0.11, with z along the axis of Vzz. These counts move charge from anions to cations, so they compare only between sites with like neighbours, and to about 0.03 electron. A positive imbalance makes Vzz more positive, but uneven p orbitals, which aren't counted, often outweigh it.", "The isomer shift is against a source in Pt, from the density at the nucleus by a straight line that is fitted to the measured shifts of 12 sites. It misses those by nearly a fifth of their range, so the shift isn't given as a value."]}, "run_times": {"this_property": ["r²SCAN single point with electric field gradients (10 atoms, 2,106 k-points): 92 s on 4 vCPUs (Intel Xeon).", "r²SCAN single point with electric field gradients on a coarser k-mesh as a check (10 atoms, 980 k-points): 70 s on 4 vCPUs (Intel Xeon).", "r²SCAN single point (10 atoms, 504 k-points): 28 s on 4 vCPUs (AMD EPYC).", "Together these used 13 vCPU-minutes."]}}